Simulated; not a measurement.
{"formula": "Ba3Cr(BO3)3", "space_group": "R-3", "property": "a calculation that gave no result", "of": {"calculation": "magnetocrystalline anisotropy", "settings": {"functional": "r2SCAN", "self-consistent": false}}, "method": {"name": "magnetocrystalline anisotropy, for the crystal as relaxed in r²SCAN+U (U = 1 eV on Cr)", "program": "dft"}, "notes": ["The remaining notes are on the crystal's structure and ground state.", "In our tests on oxides, the gap in r²SCAN with a U missed measured ones by 0.5 eV on average, and was about as often too wide as too narrow.", "r²SCAN+U can choose the wrong magnetic order, or give one to a crystal that really has none."], "caution": "The crystal's structure or ground state is in some doubt; see the notes after the results.", "structure": {"cell": {"a": 12.611, "c": 9.172}, "sites": [["Ba", "18f", 0.0382, 0.4714, 0.3024], ["Cr", "3a", 0, 0, 0], ["Cr", "3b", 0, 0, 0.5], ["B", "18f", 0.0521, 0.1764, 0.233], ["O", "18f", 0.0141, 0.2564, 0.19], ["O", "18f", 0.0266, 0.8876, 0.137], ["O", "18f", 0.0457, 0.1491, 0.3807]], "relaxed_in": "r²SCAN+U (U = 1 eV on Cr)", "starting_structure": "a guess, made by putting other elements into another crystal's structure, and relaxing or resizing it with learned potentials"}, "ground_state": {"method": "r²SCAN+U", "program": "dft", "energy_above_hull_meV_per_atom": 0, "magnetic_order": "ferromagnetic", "kind_of_order_is_decided_in_this_method": false}, "notes_on_the_results": {"notes": ["The anisotropy is not settled, since the spins' response to spin–orbit coupling comes out unstable in second variation. Self-consistent runs, which don't need that response, weren't made. An unstable response may be the method's fault, or the calculated collinear order may be no minimum.", "The remaining notes are on the crystal's structure and ground state.", "The magnetic order is undecided, since the lowest states are too close to rank with confidence."]}, "run_times": {"this_calculation": ["r²SCAN single point with force-theorem magnetic anisotropy, stopped by an error, 3 runs (32 atoms, 3×3×3 k-mesh, spin-polarised): 35 to 72 s each on 16 vCPUs (AMD EPYC), summing to 2.4 min.", "r²SCAN single point (32 atoms, 3×3×3 k-mesh, spin-polarised): 15 s on 16 vCPUs (AMD EPYC).", "pymatgen, Ewald sums of magnetic dipoles: 1 s on 4 vCPUs (Intel Xeon).", "Together these used 43 vCPU-minutes."]}}